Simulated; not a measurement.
{"series": "Exchange of hydroxide, oxide or water for C₂H₅NO₂, to give M(VI) with 1 × glycinate, at a net charge of 0", "what_changes": "the element M", "about": "These values are gathered from the members' own records, and the series may have further members that aren't given here. A pair of members is compared in the methods that have both. The methods disagree on it if two put it in opposite orders, each by more than any stated margin, and it's otherwise too close to tell if one is within that margin. Signs are counted likewise. A percentage is null where the mean size is within the margin. Agreement between methods doesn't show that they're right.", "quantities": [{"quantity": "log₁₀ K of exchange, with 12 outer waters", "methods_and_checks": ["Single points in def2-TZVPD and SMD water, with any CCSD(T) in a local approximation (DLPNO) and near its basis limit, on B3LYP-D4's structures and vibrations of the lowest forms that a learned potential proposed, at 25 °C. Any CCSD(T) has ωB97M-V's outer waters. All methods share their arrangements, which scatter by about 6 kJ/mol a solute, so small differences between members may be chance. We found too few measured constants of this sort to check it. As a rough guide, this is the check of our binding constants. Against 553 binding constants that were measured, or follow from measured constants, ωB97M-V's values with 12 outer waters were 2.5 powers of ten off on average (50% of their mean size), with a mean error of +1.8.", {"for": ["Cr", "Mo", "W"], "about": "The local approximation can err more for a metal's oxo ions than for other species. On seven such reactions it was within 0.04 eV of canonical CCSD(T) for four, and off by 1.0, 2.2 and 2.3 powers of ten for the rest, the last being for HMnO₄'s pKa with no outer waters, which it puts at −2.0 against the canonical −4.3 (about 50% off)."}], "members": [{"member": "Cr", "note": "[CrO₂(OH)₂] + C₂H₅NO₂ ⇌ [CrO₃(C₂H₅NO₂)] + H₂O. Its record lists a doubt.", "ωB97M-V": 5.1, "PBE0-D3(BJ)": 4.8, "r²SCAN-D4": 3.6}, {"member": "Mo", "note": "[MoO₂(OH)₂(H₂O)] + C₂H₅NO₂ ⇌ [MoO₂(C₂H₄NO₂)(OH)(H₂O)] + H₂O.", "ωB97M-V": 2.2, "PBE0-D3(BJ)": -0.3, "r²SCAN-D4": -0.4}, {"member": "Ru", "note": "[RuO(OH)₄] + C₂H₅NO₂ ⇌ [RuO₃(C₂H₅NO₂)(H₂O)] + H₂O. Its record lists a doubt.", "ωB97M-V": 2.5, "PBE0-D3(BJ)": 5.5, "r²SCAN-D4": 2.8}, {"member": "W", "note": "[WO₂(OH)₂(H₂O)₂] + C₂H₅NO₂ ⇌ [WO₂(C₂H₄NO₂)(OH)(H₂O)] + 2 H₂O.", "ωB97M-V": 1.8, "PBE0-D3(BJ)": 2.1, "r²SCAN-D4": 0.2, "CCSD(T)": 2.8}]}, {"quantity": "log₁₀ K of exchange, with no outer waters", "methods_and_checks": ["Single points in def2-TZVPD and SMD water, with any CCSD(T) in a local approximation (DLPNO) and near its basis limit, on B3LYP-D4's structures and vibrations of the lowest forms that a learned potential proposed, at 25 °C. Each species' form was chosen by ωB97M-V, allowing for outer waters, and so needn't be its lowest without them, or in another method. We found too few measured constants of this sort to check it. As a rough guide, this is the check of our binding constants. Against 553 binding constants that were measured, or follow from measured constants, ωB97M-V's values with no outer waters were 9.3 powers of ten off on average (185% of their mean size), with a mean error of +9.3.", {"for": ["Cr", "Mo", "W"], "about": "The local approximation can err more for a metal's oxo ions than for other species. On seven such reactions it was within 0.04 eV of canonical CCSD(T) for four, and off by 1.0, 2.2 and 2.3 powers of ten for the rest, the last being for HMnO₄'s pKa with no outer waters, which it puts at −2.0 against the canonical −4.3 (about 50% off)."}], "members": [{"member": "Cr", "note": "[CrO₂(OH)₂] + C₂H₅NO₂ ⇌ [CrO₃(C₂H₅NO₂)] + H₂O. Its record lists a doubt.", "ωB97M-V": 2.8, "PBE0-D3(BJ)": 3.3, "r²SCAN-D4": 2.9, "LC-ωPBE-D3(BJ)": 3.0}, {"member": "Mo", "note": "[MoO₂(OH)₂(H₂O)] + C₂H₅NO₂ ⇌ [MoO₂(C₂H₄NO₂)(OH)(H₂O)] + H₂O.", "ωB97M-V": 3.3, "PBE0-D3(BJ)": 2.9, "r²SCAN-D4": 2.4, "LC-ωPBE-D3(BJ)": 3.9}, {"member": "Ru", "note": "[RuO(OH)₄] + C₂H₅NO₂ ⇌ [RuO₃(C₂H₅NO₂)(H₂O)] + H₂O. Its record lists a doubt.", "ωB97M-V": -0.3, "PBE0-D3(BJ)": 1.3, "r²SCAN-D4": -0.8, "LC-ωPBE-D3(BJ)": 1.2}, {"member": "W", "note": "[WO₂(OH)₂(H₂O)₂] + C₂H₅NO₂ ⇌ [WO₂(C₂H₄NO₂)(OH)(H₂O)] + 2 H₂O.", "ωB97M-V": 4.3, "PBE0-D3(BJ)": 4.5, "r²SCAN-D4": 2.7, "LC-ωPBE-D3(BJ)": 5.1, "CCSD(T)": 5.3}]}, {"quantity": "the product's shortest bond from the centre to that ligand, in Å", "methods_and_checks": ["B3LYP-D4 in C-PCM water, with no outer waters. Each species' form was chosen by ωB97M-V, allowing for outer waters, and so needn't be its lowest without them, or in another method."], "members": [{"member": "Cr", "note": "In [CrO₃(C₂H₅NO₂)].", "B3LYP-D4": 1.838}, {"member": "Mo", "note": "In [MoO₂(C₂H₄NO₂)(OH)(H₂O)].", "B3LYP-D4": 2.042}, {"member": "Ru", "note": "In [RuO₃(C₂H₅NO₂)(H₂O)].", "B3LYP-D4": 2.088}, {"member": "W", "note": "In [WO₂(C₂H₄NO₂)(OH)(H₂O)].", "B3LYP-D4": 2.037}]}]}